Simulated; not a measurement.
{"formula": "ZnAlON", "space_group": "Pmc2_1", "property": "Pockels effect", "method": {"name": "r²SCAN perturbation theory for χ⁽²⁾, the Raman tensors, the Born charges and the vibrations at Γ, in a clamped cell at 0 K and at low optical frequency", "program": "The DFT code, with our own scripts for combining those by Veithen, Gonze and Ghosez's formula", "known_error": "In our tests on ten bulk crystals with gaps over 1.5 eV in r²SCAN, a main entry was typically 16% from the measured one and 0.6 to 1.3 times it, but three or four times off against films of AlN and GaN, and other entries were rougher."}, "notes": ["r is in Voigt's notation, with x, y and z along a, b and c. Symmetry gives the entries that aren't listed, and all change sign in the inverted crystal.", "Each largest value is over all polarisations of the light and directions of the field. The field's sense, which isn't given, is the one that makes r positive, and its parts' signs follow that.", "A field E changes the refractive index n by −n³rE/2.", "r²SCAN can make the gap of an oxide of Zn far too narrow and the electrons' response too large, as in our tests it made ZnO's d₃₃ three times what Zu et al. (arXiv:2304.14532) measured.", "The remaining notes are on the crystal's structure and ground state.", "The gap of an oxide of Zn, Cd, In or tetravalent Sn in r²SCAN is often half the real one."], "values": {"largest_r_pm_per_V": 2.62, "largest_n3r_pm_per_V": 22.5, "largest_n3r_over_the_permittivity_along_the_field_pm_per_V": 2.41, "of_the_largest_r": {"light_polarised": "along a", "field": "along c", "electrons_part_pm_per_V": 1.31, "ions_part_pm_per_V": 1.31, "clamped_permittivity_along_the_field": 10.7, "vibrations_that_give_most": [{"frequency_cm-1": 212, "part_pm_per_V": 1.0, "kinetic_energy": "43% on Zn, 25% on Al, 19% on O and 13% on N"}]}, "of_the_largest_n3r_over_the_permittivity": {"light_polarised": "at θ = 55° from z and φ = 0° from x", "field": "at θ = 60° from z and φ = 0° from x", "refractive_index": 2.05, "r_pm_per_V": 2.4, "electrons_part_pm_per_V": 1.52, "ions_part_pm_per_V": 0.88, "clamped_permittivity_along_the_field": 8.58, "vibrations_that_give_most": [{"frequency_cm-1": 212, "part_pm_per_V": 0.51, "kinetic_energy": "43% on Zn, 25% on Al, 19% on O and 13% on N"}, {"frequency_cm-1": 541, "part_pm_per_V": 0.35, "kinetic_energy": "53% on O, 34% on Al and 11% on N"}]}, "r_pm_per_V": {"r13": 2.61, "r51": 1.83, "r23": 0.5, "r33": 0.16, "r42": 0.07}, "electrons_parts_pm_per_V": {"r13": 1.31, "r51": 1.3, "r23": -0.15, "r33": 0.12, "r42": -0.15}, "ions_parts_pm_per_V": {"r13": 1.31, "r51": 0.53, "r23": 0.65, "r33": 0.03, "r42": 0.23}, "refractive_indices_for_light_polarised": {"along a": 2.048, "along b": 2.044, "along c": 2.056}}, "structure": {"cell": {"a": 3.161, "b": 5.446, "c": 5.157}, "sites": [["Zn", "2a", 0, 0.1806, 0], ["Al", "2b", 0.5, 0.3437, 0.4848], ["O", "2a", 0, 0.1888, 0.5871], ["N", "2b", 0.5, 0.347, 0.1282]], "relaxed_in": "r²SCAN", "starting_structure": "a calculated one from the Open Quantum Materials Database"}, "ground_state": {"method": "r²SCAN", "program": "dft", "energy_above_hull_meV_per_atom": 59, "magnetic_order": "none"}, "notes_on_the_results": {"notes": ["The electrons' response keeps r²SCAN's own gap, which is about 1.6 eV on its k-mesh, though a mesh can miss the band edges. The cell is clamped, as above its acoustic resonances, so the part that a piezoelectric strain adds is left out.", "The product n³r is largest for about the same light and field as r.", "The remaining notes are on the crystal's structure and ground state.", "The crystal lies 59 meV per atom above another structure of this formula, one from OQMD in space group Pmc2_1 too but with its atoms arranged differently."]}, "run_times": {"this_property": ["r²SCAN DFPT Raman tensors and χ⁽²⁾ with their ground state (8 atoms, 175 k-points, 832-point k-mesh for the density and further k-points of its own for the field's response): 2.0 min on 16 vCPUs (Intel Xeon).", "r²SCAN DFPT Γ-point phonons, permittivity and Born charges with their ground state (8 atoms, 168 k-points, further k-points of its own for the field's response): 21 s on 16 vCPUs (AMD EPYC).", "Together these used 38 vCPU-minutes."]}}